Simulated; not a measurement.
{"step": "AlH(N(CH3)3)* → AlH* + N(CH3)3*", "face": "CoAl(110)", "about": "Part of a network of reactions for the thermal atomic layer deposition of CoAl on itself. The slab was cut from the crystal at rev-vdW-DF2's lattice (a = 2.839 Å), and is 6.2 Å thick, with its lowest 50% of atoms held and Al and Co outermost. It's the face that NiAl and RhAl have lowest in rev-vdW-DF2, and its surface energy is 5% above that of CoAl's own lowest, (210), at the middle of the film's range of chemical potentials. In rev-vdW-DF2's tests of this slab with Cl, CO and an adatom, a finer k-mesh than the energies' moved an energy of adsorption by up to 0.02 eV (0.8%), a wider cell (where the site was the same) by 0.006 eV (0.3%), and more held layers by 0.04 eV (1.9%), where the percentages are of those energies' mean size. The clean slab has no moment in rev-vdW-DF2, but r²SCAN+rVV10 has a magnetic state that is 41 meV an atom lower, which isn't used.", "method": "Plane-wave PAW DFT in our DFT code. rev-vdW-DF2 made the structures and vibrations, from starts that learned potentials proposed, and r²SCAN+rVV10, optB88-vdW and RPBE are single points on those structures. optB88-vdW is close kin to rev-vdW-DF2, so their agreement shows little, and RPBE has no dispersion, so it binds large fragments too weakly. A star marks what is adsorbed. Each fragment is alone in its cell on a clean face, where a film that grows is crowded and rough. Energies are electronic, with no zero-point energy unless they say so. The slab is Al32Co32, with its lowest 32 atoms held, in a cell of 0.91 nm² by 27.5 Å, with a dipole correction. Its k-mesh is 2×2 shifted for structures and 3×3 shifted for energies, which are extrapolated from a Gaussian smearing of 0.2 eV. Each energy had a search for lower electronic states. rev-vdW-DF2's also tested for a magnet, and the other methods have spin only where it found one. Wavenumbers are with the slab held still, so by the reduced mass the stretch of a bond to one of its atoms is too low, by up to about half where that atom is much the lighter. Reactants and products are each at their lowest found, and apart, from runs that aren't among those timed here. Atoms count as bonded within 1.22 times the sum of their covalent radii plus 0.1 Å, and hollows of different stacking aren't told apart.", "search": "The learned potential PET-MAD began 18 scans and 40 guesses with the bonds half made, and refined the lowest, which it also tried at 24 other places. Another learned potential climbed from 32 copies of the lowest tops. DFT tried 3 of the lowest paths, and a lower one may exist. Moves between sites and conformers are taken to be faster than the step. One calculator jumped between all these structures, which is the likely cause of any warning on its trajectory's energy.", "known_errors": ["Against 15 barriers of small molecules on Ru, Rh, Ir and NiAl, derived from measurements (three are those of functionals that match molecular beams, one of them RPBE), the mean absolute error was 0.41 eV (46% of the mean size) in rev-vdW-DF2, 0.50 (55%) in r²SCAN+rVV10, 0.35 (39%) in optB88-vdW and 0.16 (18%) in RPBE. On average rev-vdW-DF2 put the 7 from the gas 0.56 eV (77%) too low, the 5 splittings on the surface 0.29 eV (31%) too low and the 3 recombinations 0.28 eV (22%) too high. In rev-vdW-DF2, 29 differences between them of over 0.2 eV (0.87 on average) were 58% off, and 86% had the right sign. So rev-vdW-DF2 missed our pass mark (0.2 eV and 25%, with differences under 50% off and 85% right in sign). RPBE met it. Trends between faces are barely tested. No measured case had a halogen, a precursor or a large ligand, or was on Mo or a silicide.", "In all 26 whole reactions that were checked against tabulated enthalpies (of metal halides, carbonyls and RuO₄), all four methods put the way from the gaseous precursor to the film too far uphill, by a mean 1.6 to 1.9 eV a molecule (47% to 57% of the mean size). Their spread doesn't show this error, and how it's shared among the steps is unknown.", "A random 162 steps were searched again on PET-MAD alone, about three times as hard and from another seed. In rev-vdW-DF2 its top was over 0.1 eV lower (about 14% of a typical barrier) in 24, and that much higher in 11. Only 10 of the lower ones were converged saddles that lead to the products, and those were at most 0.5 eV lower.", "As a test of the program alone, VASP made r²SCAN+rVV10 single points on the same structures for 1099 steps of smaller fragments without spin. Its barriers differed from our DFT code's by a mean 0.004 eV (0.6% of their mean size), and by at most 0.03."], "outcome": "The top is a saddle that was converged on DFT's forces, with a negative curvature along its mode. DFT relaxations from its two sides gave the structures before and after it. Those could stop at 0.05 eV/Å, so either may be a shelf and no true minimum.", "top_above_the_reactants_eV": {"rev-vdW-DF2": 1.22, "r²SCAN+rVV10": 1.52, "optB88-vdW": 1.17, "RPBE": 1.15, "range": "0.37 eV, 29% of their mean size (0.35 eV without RPBE)"}, "reaction_energy_eV": {"rev-vdW-DF2": 0.53, "r²SCAN+rVV10": 0.81, "optB88-vdW": 0.42, "RPBE": 0.64, "range": "0.39 eV, 65% of their mean size (0.39 eV without RPBE)", "signs": "agree"}, "rates": {"about": "By transition-state theory, at kT/h over the highest in free energy of the top and the two sides, with no tunnelling, diffusion or count of equivalent paths. Where two fragments meet, a constant is per site, and is to be multiplied by both coverages. The adsorbate's atoms vibrate harmonically on a rigid slab, with imaginary modes and those under 50 cm⁻¹ raised to that, which understates the entropy of what is loosely bound.", "°C": [200, 300, 400], "forward": {"rev-vdW-DF2_zero_point_change_to_the_top_eV": -0.12, "rev-vdW-DF2_prefactor_over_the_top_at_300_°C_per_s": "1.3e+14", "log10_rate_constant_per_s": {"rev-vdW-DF2": [2.3, 4.4, 6.0], "r²SCAN+rVV10": [-0.9, 1.8, 3.7], "optB88-vdW": [2.7, 4.8, 6.3], "RPBE": [3.0, 5.1, 6.5], "range": [3.9, 3.3, 2.8], "range_without_RPBE": [3.6, 3.0, 2.6]}}, "backward": {"rev-vdW-DF2_zero_point_change_to_the_top_eV": -0.09, "rev-vdW-DF2_prefactor_over_the_top_at_300_°C_per_s": "1.4e+14", "log10_rate_constant_per_s": {"rev-vdW-DF2": [7.7, 8.9, 9.7], "r²SCAN+rVV10": [7.4, 8.7, 9.5], "optB88-vdW": [6.9, 8.3, 9.2], "RPBE": [9.6, 10.5, 11.1], "range": [2.7, 2.2, 1.9], "range_without_RPBE": [0.8, 0.6, 0.5]}}}, "in_rev-vdW-DF2": {"apart": {"AlH(N(CH3)3)*": "Al to 2 Al and 2 Co; H to 1 Co", "AlH*": "Al to 2 Al and 2 Co", "N(CH3)3*": "N to 1 Al"}, "along_the_path": {"before": {"eV_against_the_top_on_the_structures_mesh": -1.22, "parting_Al1–N6_Å": 2.03, "bonded": "Al to 2 Al and 2 Co; H to 1 Co"}, "top": {"eV_against_the_top_on_the_structures_mesh": 0.0, "parting_Al1–N6_Å": 3.55, "bonded": "Al to 2 Al and 2 Co; H to 1 Co"}, "after": {"eV_against_the_top_on_the_structures_mesh": -0.66, "parting_Al1–N6_Å": 3.96, "bonded": "Al to 2 Al and 2 Co; N to 1 Al; H to 2 Co"}}, "at_the_top": {"bonds_to_the_slab_Å": {"Al1–Co(s)": [2.28, 2.37], "Al1–Al(s)": [2.75, 2.78], "H15–Co(s)": [1.55]}, "own_bonds_Å": {"C2–N6": 1.46, "N6–C7": 1.46, "N6–C11": 1.46}, "bader_charge_e": 0.56, "bader_charges_e": {"Al1": 0.99, "C2": 0.34, "N6": -0.97, "C7": 0.32, "C11": 0.33}, "work_function_eV": {"clean": 5.0, "with_it": 4.21}, "d_band_centre_of_the_bonded_atoms_when_clean_eV": -0.72, "largest_move_of_a_slab_atom_Å": 0.13, "wavenumbers_cm-1": "51i 28 50 52 62 75 89 156 184 261 273 274 289 368 379 413 418 817 1023 1027 1032 1079 1082 1163 1252 1257 1385 1388 1416 1420 1424 1428 1440 1449 1452 1662 2808 2812 2825 2943 2948 2953 2995 2996 3000", "structure_Å": "Al1 0.00 0.00 1.70; C2 0.00 -2.21 4.57; H3 0.32 -1.15 4.55; H4 -1.09 -2.25 4.40; H5 0.20 -2.60 5.59; N6 0.69 -2.96 3.54; C7 0.26 -4.35 3.54; H8 0.78 -4.91 2.74; H9 -0.82 -4.41 3.35; H10 0.48 -4.86 4.51; C11 2.14 -2.86 3.69; H12 2.49 -3.29 4.66; H13 2.45 -1.81 3.65; H14 2.64 -3.40 2.87; H15 0.97 1.75 1.40; Al(s) -1.67 1.30 -0.10; Al(s) 1.76 -1.12 -0.10; Co(s) 0.90 1.28 -0.07; Co(s) -0.78 -1.06 -0.15"}}, "notes": ["Past the top further bonds part, to give Al* + N(CH3)3* + H*, so the path doesn't end at the equation's products, and any backward rate follows only from detailed balance."], "run_times": ["a search for a fragment's poses with the learned potential PET-MAD (79 atoms): 249 s on 16 vCPUs (AMD EPYC).", "a search for a step's saddles with the learned potential PET-MAD (79 atoms): 934 s on 16 vCPUs (AMD EPYC).", "rev-vdW-DF2 search for a saddle and its ends in our DFT code, with the learned potential PET-MAD choosing the steps, 2 runs (79 atoms): 179 to 704 s each on 16 vCPUs (AMD EPYC).", "rev-vdW-DF2 relaxation of a slab in our DFT code (64 atoms): 17 s on 16 vCPUs (AMD EPYC).", "rev-vdW-DF2 single point on a slab in our DFT code, with a search for lower electronic states, 3 runs (64 to 79 atoms): 14 to 247 s each on 16 vCPUs (AMD EPYC).", "r²SCAN+rVV10 single point on a slab in our DFT code, with a search for lower electronic states, 2 runs (64 to 79 atoms): 65 to 95 s each on 16 vCPUs (AMD EPYC).", "optB88-vdW single point on a slab in our DFT code, with a search for lower electronic states, 2 runs (64 to 79 atoms): 34 s each on 16 vCPUs (AMD EPYC).", "RPBE single point on a slab in our DFT code, with a search for lower electronic states, 2 runs (64 to 79 atoms): 19 to 33 s each on 16 vCPUs (AMD EPYC).", "searches for saddles and their ends with a learned potential, and not DFT (79 atoms): 27 s on one shared H100.", "rev-vdW-DF2 force constants of an adsorbate by finite differences in our DFT code, 3 runs (79 atoms): 228 to 364 s each on 16 vCPUs (AMD EPYC)."]}